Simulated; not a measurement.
{"series": "Ti(N(CH3)2)2Cl* → Ti(N(CH3)2)2* + Cl*, on the clean faces of conductors", "what_changes": "the face", "about": "These values are gathered from the members' own records, and the series may have further members that aren't given here. A pair of members is compared in the methods that have both. The methods disagree on it if two put it in opposite orders, each by more than any stated margin, and it's otherwise too close to tell if one is within that margin. Signs are counted likewise. A percentage is null where the mean size is within the margin. Agreement between methods doesn't show that they're right.", "quantities": [{"quantity": "the reaction's energy, in eV", "methods_and_checks": ["Plane-wave PAW DFT. rev-vdW-DF2 made the structures and vibrations, from starts that learned potentials proposed, and r²SCAN+rVV10, optB88-vdW and RPBE are single points on those structures. optB88-vdW is close kin to rev-vdW-DF2, so their agreement shows little, and RPBE has no dispersion, so it binds large fragments too weakly. A star marks what is adsorbed. Each fragment is alone in its cell on a clean face, where a film that grows is crowded and rough. Energies are electronic, with no zero-point energy unless they say so. Against 9 binding energies of H, O and small molecules on Ru, Rh and Ir, derived from measurements, the mean absolute error was 0.33 eV (29% of the mean size) in rev-vdW-DF2, 0.49 (43%) in r²SCAN+rVV10, 0.33 (29%) in optB88-vdW and 0.29 (25%) in RPBE. In rev-vdW-DF2, all of them were too strong. RPBE's error is mostly that of NH₃ and two alkanes, which it binds too weakly or not at all. In rev-vdW-DF2, 7 differences between them of over 0.2 eV (0.61 on average) were 25% off, and 100% had the right sign. So rev-vdW-DF2 missed our pass mark (0.2 eV and 25%, with differences under 50% off and 85% right in sign). Trends between faces are barely tested. No measured case had a halogen, a precursor or a large ligand, or was on Mo or a compound. In all 26 whole reactions that were checked against tabulated enthalpies (of metal halides, carbonyls and RuO₄), all four methods put the way from the gaseous precursor to the film too far uphill, by a mean 1.6 to 1.9 eV a molecule (47% to 57% of the mean size). Their spread doesn't show this error, and how it's shared among the steps is unknown."], "members": [{"member": "Al₃Ti(110)", "note": "Ti(N(CH3)2)2* has a moment in r²SCAN+rVV10 that differs from rev-vdW-DF2's by over 2 μB, so that energy may include the slab's own magnetism.", "rev-vdW-DF2": 0.43, "r²SCAN+rVV10": 0.32, "optB88-vdW": 0.45, "RPBE": 0.25}, {"member": "C49-TiSi₂(021)", "rev-vdW-DF2": -0.03, "r²SCAN+rVV10": -0.01, "optB88-vdW": 0.03, "RPBE": -0.08}, {"member": "C54-TiSi₂(111)", "rev-vdW-DF2": 0.46, "r²SCAN+rVV10": 0.54, "optB88-vdW": 0.53, "RPBE": 0.38}, {"member": "C54-TiSi₂(131)", "rev-vdW-DF2": 0.02, "r²SCAN+rVV10": 0.1, "optB88-vdW": 0.06, "RPBE": -0.01}, {"member": "TiN(100)", "rev-vdW-DF2": 0.78, "r²SCAN+rVV10": 0.67, "optB88-vdW": 0.72, "RPBE": 0.49}, {"member": "Ti₅Si₃(0001)", "note": "Ti(N(CH3)2)2Cl* has no spin in r²SCAN+rVV10, which would make the slab a stronger magnet. Its energy includes rev-vdW-DF2's change with spin less the clean slab's, of -0.04 eV. Ti(N(CH3)2)2Cl* had the program's warning on its electronic state: unconfirmed state. Ti(N(CH3)2)2* has no spin in r²SCAN+rVV10, which would make the slab a stronger magnet. Its energy includes rev-vdW-DF2's change with spin less the clean slab's, of -0.04 eV. Ti(N(CH3)2)2* had the program's warning on its electronic state: unconfirmed state. Cl* has no spin in r²SCAN+rVV10, which would make the slab a stronger magnet. Its energy includes rev-vdW-DF2's change with spin less the clean slab's, of -0.03 eV. Cl* had the program's warning on its electronic state: unconfirmed state.", "rev-vdW-DF2": -0.44, "r²SCAN+rVV10": -0.42, "optB88-vdW": -0.32, "RPBE": -0.17}, {"member": "γ-TiAl(110)", "note": "Ti(N(CH3)2)2* has a moment, but r²SCAN+rVV10 would make the whole slab a magnet. So that method ran without spin, and its energy includes rev-vdW-DF2's change with spin, of -0.01 eV. Ti(N(CH3)2)2* has a moment in RPBE that differs from rev-vdW-DF2's by over 2 μB, so that energy may include the slab's own magnetism.", "rev-vdW-DF2": 0.46, "r²SCAN+rVV10": 0.55, "optB88-vdW": 0.51, "RPBE": 0.38}], "agreement": {"margin": 0.05, "all methods but RPBE": {"on_each_member's_sign": {"agree": 5, "disagree": 0, "too_close_to_tell": 2}, "on_each_pair's_order": {"agree": 17, "disagree": 0, "too_close_to_tell": 4}}, "all methods": {"on_each_member's_sign": {"agree": 5, "disagree": 0, "too_close_to_tell": 2}, "on_each_pair's_order": {"agree": 17, "disagree": 0, "too_close_to_tell": 4}}, "r²SCAN+rVV10 against rev-vdW-DF2": {"on_each_member's_sign": {"agree": 5, "disagree": 0, "too_close_to_tell": 2}, "on_each_pair's_order": {"agree": 17, "disagree": 0, "too_close_to_tell": 4}, "mean_difference": 0.01, "mean_absolute_difference_as_percent_of_the_mean_size": 19.5, "mean_absolute_difference_in_changes_between_members_as_percent_of_their_mean_size": 20.5}, "optB88-vdW against rev-vdW-DF2": {"on_each_member's_sign": {"agree": 5, "disagree": 0, "too_close_to_tell": 2}, "on_each_pair's_order": {"agree": 17, "disagree": 0, "too_close_to_tell": 4}, "mean_difference": 0.0429, "mean_absolute_difference_as_percent_of_the_mean_size": 16.0, "mean_absolute_difference_in_changes_between_members_as_percent_of_their_mean_size": 13.0}, "RPBE against rev-vdW-DF2": {"on_each_member's_sign": {"agree": 5, "disagree": 0, "too_close_to_tell": 2}, "on_each_pair's_order": {"agree": 17, "disagree": 0, "too_close_to_tell": 4}, "mean_difference": -0.0629, "mean_absolute_difference_as_percent_of_the_mean_size": 37.4, "mean_absolute_difference_in_changes_between_members_as_percent_of_their_mean_size": 39.6}}}, {"quantity": "the barrier, as the rise from the reactants to the highest of them, the top and the products, in eV", "methods_and_checks": ["Plane-wave PAW DFT. rev-vdW-DF2 made the structures and vibrations, from starts that learned potentials proposed, and r²SCAN+rVV10, optB88-vdW and RPBE are single points on those structures. optB88-vdW is close kin to rev-vdW-DF2, so their agreement shows little, and RPBE has no dispersion, so it binds large fragments too weakly. A star marks what is adsorbed. Each fragment is alone in its cell on a clean face, where a film that grows is crowded and rough. Energies are electronic, with no zero-point energy unless they say so. Against 15 barriers of small molecules on Ru, Rh, Ir and NiAl, derived from measurements (three are those of functionals that match molecular beams, one of them RPBE), the mean absolute error was 0.41 eV (46% of the mean size) in rev-vdW-DF2, 0.50 (55%) in r²SCAN+rVV10, 0.35 (39%) in optB88-vdW and 0.16 (18%) in RPBE. On average rev-vdW-DF2 put the 7 from the gas 0.56 eV (77%) too low, the 5 splittings on the surface 0.29 eV (31%) too low and the 3 recombinations 0.28 eV (22%) too high. In rev-vdW-DF2, 29 differences between them of over 0.2 eV (0.87 on average) were 58% off, and 86% had the right sign. So rev-vdW-DF2 missed our pass mark (0.2 eV and 25%, with differences under 50% off and 85% right in sign). RPBE met it. Trends between faces are barely tested. No measured case had a halogen, a precursor or a large ligand, or was on Mo or a silicide. In all 26 whole reactions that were checked against tabulated enthalpies (of metal halides, carbonyls and RuO₄), all four methods put the way from the gaseous precursor to the film too far uphill, by a mean 1.6 to 1.9 eV a molecule (47% to 57% of the mean size). Their spread doesn't show this error, and how it's shared among the steps is unknown."], "members": [{"member": "Al₃Ti(110)", "note": "Ti(N(CH3)2)2* has a moment in r²SCAN+rVV10 that differs from rev-vdW-DF2's by over 2 μB, so that energy may include the slab's own magnetism. The top has a moment in r²SCAN+rVV10 that differs from rev-vdW-DF2's by over 2 μB, so that energy may include the slab's own magnetism.", "rev-vdW-DF2": 0.48, "r²SCAN+rVV10": 0.38, "optB88-vdW": 0.48, "RPBE": 0.39}, {"member": "C49-TiSi₂(021)", "rev-vdW-DF2": 0.58, "r²SCAN+rVV10": 0.62, "optB88-vdW": 0.58, "RPBE": 0.34}, {"member": "C54-TiSi₂(111)", "rev-vdW-DF2": 0.65, "r²SCAN+rVV10": 0.7, "optB88-vdW": 0.66, "RPBE": 0.53}, {"member": "C54-TiSi₂(131)", "rev-vdW-DF2": 0.93, "r²SCAN+rVV10": 1.02, "optB88-vdW": 0.95, "RPBE": 0.75}, {"member": "TiN(100)", "rev-vdW-DF2": 1.03, "r²SCAN+rVV10": 1.0, "optB88-vdW": 0.98, "RPBE": 0.9}, {"member": "Ti₅Si₃(0001)", "note": "Ti(N(CH3)2)2Cl* has no spin in r²SCAN+rVV10, which would make the slab a stronger magnet. Its energy includes rev-vdW-DF2's change with spin less the clean slab's, of -0.04 eV. Ti(N(CH3)2)2Cl* had the program's warning on its electronic state: unconfirmed state. Ti(N(CH3)2)2* has no spin in r²SCAN+rVV10, which would make the slab a stronger magnet. Its energy includes rev-vdW-DF2's change with spin less the clean slab's, of -0.04 eV. Ti(N(CH3)2)2* had the program's warning on its electronic state: unconfirmed state. Cl* has no spin in r²SCAN+rVV10, which would make the slab a stronger magnet. Its energy includes rev-vdW-DF2's change with spin less the clean slab's, of -0.03 eV. Cl* had the program's warning on its electronic state: unconfirmed state. The top has no spin in r²SCAN+rVV10, which would make the slab a stronger magnet. Its energy includes rev-vdW-DF2's change with spin less the clean slab's, of -0.02 eV. The top had the program's warning on its electronic state: unconfirmed state.", "rev-vdW-DF2": 0.49, "r²SCAN+rVV10": 0.55, "optB88-vdW": 0.54, "RPBE": 0.56}, {"member": "γ-TiAl(110)", "note": "Ti(N(CH3)2)2* has a moment, but r²SCAN+rVV10 would make the whole slab a magnet. So that method ran without spin, and its energy includes rev-vdW-DF2's change with spin, of -0.01 eV. Ti(N(CH3)2)2* has a moment in RPBE that differs from rev-vdW-DF2's by over 2 μB, so that energy may include the slab's own magnetism. The top has a moment, but r²SCAN+rVV10 would make the whole slab a magnet. So that method ran without spin, and its energy includes rev-vdW-DF2's change with spin, of -0.04 eV. The top has a moment in RPBE that differs from rev-vdW-DF2's by over 2 μB, so that energy may include the slab's own magnetism.", "rev-vdW-DF2": 0.52, "r²SCAN+rVV10": 0.65, "optB88-vdW": 0.52, "RPBE": 0.42}], "agreement": {"margin": 0.05, "all methods but RPBE": {"on_each_member's_sign": {"agree": 7, "disagree": 0}, "on_each_pair's_order": {"agree": 14, "disagree": 0, "too_close_to_tell": 7}}, "all methods": {"on_each_member's_sign": {"agree": 7, "disagree": 0}, "on_each_pair's_order": {"agree": 12, "disagree": 3, "too_close_to_tell": 6}}, "r²SCAN+rVV10 against rev-vdW-DF2": {"on_each_member's_sign": {"agree": 7, "disagree": 0}, "on_each_pair's_order": {"agree": 15, "disagree": 0, "too_close_to_tell": 6}, "mean_difference": 0.0343, "mean_absolute_difference_as_percent_of_the_mean_size": 10.7, "mean_absolute_difference_in_changes_between_members_as_percent_of_their_mean_size": 35.7}, "optB88-vdW against rev-vdW-DF2": {"on_each_member's_sign": {"agree": 7, "disagree": 0}, "on_each_pair's_order": {"agree": 16, "disagree": 0, "too_close_to_tell": 5}, "mean_difference": 0.00429, "mean_absolute_difference_as_percent_of_the_mean_size": 2.8, "mean_absolute_difference_in_changes_between_members_as_percent_of_their_mean_size": 13.2}, "RPBE against rev-vdW-DF2": {"on_each_member's_sign": {"agree": 7, "disagree": 0}, "on_each_pair's_order": {"agree": 14, "disagree": 2, "too_close_to_tell": 5}, "mean_difference": -0.113, "mean_absolute_difference_as_percent_of_the_mean_size": 19.9, "mean_absolute_difference_in_changes_between_members_as_percent_of_their_mean_size": 42.9}}}]}